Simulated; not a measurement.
{"material": "AlN with Sc on 25% of the cation sites, stress-free", "series": ["AlN with n Sc on cation sites, in a cell of 48 formula units, stress-free: the number n changes", "AlN with 12 X on cation sites, in a cell of 48 formula units, stress-free: the element X changes", "AlN with 12 Sc on cation sites, in a cell of 48 formula units, stress-free: the dopants' arrangement changes"], "method": "Plane-wave PAW DFT in our DFT code, with static nuclei, in a neutral periodic cell of 48 formula units, Al36Sc12N48. Structures were searched with the learned potential PET-MAD, which also proposed the steps, and relaxed on r²SCAN+rVV10's forces at the k-point (¼, ¼, ¼). Values in r²SCAN, PBEsol and LDA are each relaxed again in that functional, on its own lattice, and HSE06's are single points on the r²SCAN+rVV10 structures. Energies, gaps and charges are taken on four k-points that include Γ, after a search for lower electronic states, which also tries spin in the main method, and in the others if the gap is narrow. A gap is between the last filled and the first empty level there, a defect's included. The smooth cutoff is centred at 570 eV, or 510 eV in HSE06. The cell's size and c/a are free, and it keeps its hexagonal or cubic shape. The cations are in one fixed quasi-random arrangement. Coordinations are Hoppe's effective ones, with their weighted bond lengths. The layered structure is the wurtzite's own cell, relaxed with each column's mean buckling held at zero, so it needn't be a minimum. Rock salt and zinc blende have a quasi-random arrangement of their own. Two cells' levels are lined up by the mean electrostatic potential at their N atoms. There is no vibrational, surface or interface energy.", "known_errors": ["The checks against measurements give mean differences, for r²SCAN+rVV10 unless another method is named. Our marks were set beforehand. A value's is in brackets, and changes between compositions or stresses have to be within 50% of their size, with 80% going the right way.", "The lattice constant a, against AlScN and GaScN films: 0.8% off on 13 values (mark 1%); the changes are 31% off; 9 of 9 go the right way. This met our marks.", "The ratio c/a, against AlScN, AlBN, GaScN and ZnMgO films: 0.9% off on 20 values (mark 1.5%); the changes are 33% off; 12 of 12 go the right way. This met our marks.", "The HSE06 gap, against AlScN, AlBN, AlYN and ZnMgO films: 12% off on 13 values (mark 10%); the changes are 39% off; 7 of 8 go the right way. This missed our marks.", "The dopant's share past which rock salt is lower than wurtzite, against where it first appears in films: 33% off on 4 values (mark 25%). This missed our marks. It's 49% against 35 to 40% in AlScN, 37% against 58% in ZnMgO, and 19% against 30% in AlCrN.", "Other dopants weren't checked, nor the effects of vacancies or strain.", "VASP's r²SCAN+rVV10 differs by 1% on 7 energies (of 339 meV per formula unit on average).", "In undoped crystals, on 33 energies (of 350 meV per formula unit on average), the differences from the RPA are 3% for r²SCAN+rVV10, 5% for r²SCAN, 9% for PBEsol, 6% for LDA and 4% for HSE06.", "A doped cell's stress-free phases are searched twice, the second time harder. So a lower form may remain.", "Another quasi-random arrangement of the dopants changed 36 energies between phases by 5% on average, and 27 meV per formula unit at most."], "energy_over_the_wurtzite_phase_meV_per_formula_unit": {"layered hexagonal (held flat)": {"r²SCAN+rVV10": 111.6, "r²SCAN": 122.3, "PBEsol": 74.8, "LDA": 66.4, "HSE06": 109.7, "methods_agree_on_the_sign": "yes"}, "rock salt": {"r²SCAN+rVV10": 157.7, "r²SCAN": 202.4, "PBEsol": 74.5, "LDA": 53.4, "HSE06": 160.3, "methods_agree_on_the_sign": "yes"}, "zinc blende": {"r²SCAN+rVV10": 99.8, "r²SCAN": 98.9, "PBEsol": 93.4, "LDA": 96.5, "HSE06": 103.7, "methods_agree_on_the_sign": "yes"}}, "lowest_of_these": {"r²SCAN+rVV10": "wurtzite", "r²SCAN": "wurtzite", "PBEsol": "wurtzite", "LDA": "wurtzite", "HSE06": "wurtzite"}, "changes": {"from": "AlN, stress-free", "the layered hexagonal (held flat) phase's energy over the wurtzite phase's, in meV per formula unit": {"r²SCAN+rVV10": -105.8, "r²SCAN": -105.1, "PBEsol": -109.9, "LDA": -114.8, "HSE06": -106.2, "methods_agree_on_the_sign": "yes"}, "the rock salt phase's energy over the wurtzite phase's, in meV per formula unit": {"r²SCAN+rVV10": -143.2, "r²SCAN": -139.8, "PBEsol": -134.2, "LDA": -140.6, "HSE06": -130.1, "methods_agree_on_the_sign": "yes"}, "the zinc blende phase's energy over the wurtzite phase's, in meV per formula unit": {"r²SCAN+rVV10": 51.9, "r²SCAN": 50.6, "PBEsol": 48.9, "LDA": 51.4, "HSE06": 51.4, "methods_agree_on_the_sign": "yes"}, "the wurtzite phase's gap, in eV": {"r²SCAN+rVV10": -0.96, "r²SCAN": -0.93, "PBEsol": -0.68, "LDA": -1.02, "HSE06": -0.82, "methods_agree_on_the_sign": "yes"}, "the wurtzite phase's last filled and first empty levels, in eV": {"HSE06": [-0.04, -0.86]}}, "phases": {"wurtzite": {"search": "PET-MAD relaxed 51 starts, of which 51 kept this phase, and r²SCAN+rVV10 refined 2.", "r²SCAN+rVV10": {"a_A": 3.22, "c_A": 4.997, "c_over_a": 1.552, "mean_u": 0.391, "least_and_most_buckling_of_a_column_A": [0.34, 0.62], "volume_per_cation_site_A3": 22.44, "by_element": {"Al": {"coordination": 4.0, "bond_A": 1.901, "bader_charge_e": 2.5}, "Sc": {"coordination": 4.0, "bond_A": 2.072, "bader_charge_e": 1.89}, "N": {"coordination": 3.8, "bond_A": 1.93, "bader_charge_e": -2.34}}}, "r²SCAN": {"a_A": 3.223, "c_A": 5.01}, "PBEsol": {"a_A": 3.226, "c_A": 4.99}, "LDA": {"a_A": 3.203, "c_A": 4.941}, "gap_eV": {"r²SCAN+rVV10": 3.93, "r²SCAN": 3.97, "PBEsol": 3.43, "LDA": 3.4, "HSE06": 4.81}}, "layered hexagonal (held flat)": {"r²SCAN+rVV10": {"a_A": 3.393, "c_A": 4.248, "c_over_a": 1.252, "mean_u": 0.5, "least_and_most_buckling_of_a_column_A": [0.0, 0.0], "volume_per_cation_site_A3": 21.18, "by_element": {"Al": {"coordination": 4.6, "bond_A": 1.967, "bader_charge_e": 2.52}, "Sc": {"coordination": 4.9, "bond_A": 2.103, "bader_charge_e": 1.88}, "N": {"coordination": 4.6, "bond_A": 1.995, "bader_charge_e": -2.36}}}, "r²SCAN": {"a_A": 3.397, "c_A": 4.255}, "PBEsol": {"a_A": 3.401, "c_A": 4.241}, "LDA": {"a_A": 3.374, "c_A": 4.2}, "gap_eV": {"r²SCAN+rVV10": 2.21, "r²SCAN": 2.23, "PBEsol": 1.81, "LDA": 1.76, "HSE06": 3.07}, "last_filled_and_first_empty_levels'_shifts_from_the_wurtzite_phase_eV": {"HSE06": [1.33, -0.4]}}, "rock salt": {"search": "PET-MAD relaxed 51 starts, of which 51 kept this phase, and r²SCAN+rVV10 refined 2.", "r²SCAN+rVV10": {"a_A": 4.17, "volume_per_cation_site_A3": 18.12, "by_element": {"Al": {"coordination": 5.9, "bond_A": 2.055, "bader_charge_e": 2.53}, "Sc": {"coordination": 5.9, "bond_A": 2.152, "bader_charge_e": 1.89}, "N": {"coordination": 5.8, "bond_A": 2.075, "bader_charge_e": -2.37}}}, "r²SCAN": {"a_A": 4.175}, "PBEsol": {"a_A": 4.171}, "LDA": {"a_A": 4.136}, "gap_eV": {"r²SCAN+rVV10": 2.16, "r²SCAN": 2.18, "PBEsol": 1.67, "LDA": 1.61, "HSE06": 2.98}, "last_filled_and_first_empty_levels'_shifts_from_the_wurtzite_phase_eV": {"HSE06": [1.1, -0.73]}}, "zinc blende": {"search": "PET-MAD relaxed 51 starts, of which 51 kept this phase, and r²SCAN+rVV10 refined 2.", "r²SCAN+rVV10": {"a_A": 4.49, "volume_per_cation_site_A3": 22.63, "by_element": {"Al": {"coordination": 4.0, "bond_A": 1.907, "bader_charge_e": 2.48}, "Sc": {"coordination": 4.0, "bond_A": 2.065, "bader_charge_e": 1.87}, "N": {"coordination": 3.9, "bond_A": 1.933, "bader_charge_e": -2.33}}}, "r²SCAN": {"a_A": 4.496}, "PBEsol": {"a_A": 4.494}, "LDA": {"a_A": 4.458}, "gap_eV": {"r²SCAN+rVV10": 3.41, "r²SCAN": 3.44, "PBEsol": 2.91, "LDA": 2.91, "HSE06": 4.19}, "last_filled_and_first_empty_levels'_shifts_from_the_wurtzite_phase_eV": {"HSE06": [-0.19, -0.81]}}}, "r²SCAN+rVV10_structure_of_the_wurtzite_phase": {"cell_A": [[9.661, 0.0, 0.0], [0.0, 11.155, 0.0], [0.0, 0.0, 9.995]], "fractional_positions": {"Al": "0.9986 0.0043 0.0007; 0.1606 0.2519 0.0023; 0.9985 0.1634 0.2516; 0.1612 0.4128 0.2486; 0.9933 0.0017 0.5027; 0.1530 0.2537 0.5011; 0.9943 0.1688 0.7521; 0.1571 0.4160 0.7533; 0.9996 0.4995 0.9990; 0.0019 0.6703 0.2542; 0.1563 0.9195 0.2574; 0.9945 0.4988 0.5042; 0.1558 0.7528 0.5058; 0.9906 0.6642 0.7482; 0.1584 0.9197 0.7475; 0.3293 0.1733 0.2619; 0.5040 0.4093 0.2579; 0.5094 0.2481 0.4992; 0.3327 0.4956 0.0072; 0.5028 0.7483 0.9976; 0.5073 0.9210 0.2579; 0.5106 0.7510 0.5056; 0.5049 0.9132 0.7461; 0.8364 0.2483 0.0002; 0.6702 0.1610 0.2578; 0.6748 0.9977 0.5047; 0.8342 0.2497 0.5039; 0.6757 0.1645 0.7471; 0.8376 0.4164 0.7537; 0.6668 0.5018 0.9978; 0.8378 0.7488 0.0000; 0.8380 0.9188 0.2536; 0.6769 0.5018 0.5058; 0.8343 0.7506 0.5026; 0.6771 0.6705 0.7540; 0.8401 0.9150 0.7492", "Sc": "0.1557 0.7509 0.9914; 0.3307 0.0000 0.0056; 0.5032 0.2535 0.0018; 0.3325 0.9951 0.4838; 0.3274 0.1654 0.7355; 0.5049 0.4180 0.7396; 0.3318 0.6720 0.2438; 0.3273 0.4960 0.4857; 0.3326 0.6685 0.7419; 0.6733 0.9954 0.9926; 0.8363 0.4134 0.2435; 0.6693 0.6700 0.2425", "N": "0.9995 0.0028 0.1923; 0.1620 0.2480 0.1947; 0.9956 0.1644 0.4422; 0.1442 0.4111 0.4360; 0.9971 0.0058 0.6921; 0.1457 0.2573 0.6896; 0.9986 0.1686 0.9433; 0.1645 0.4168 0.9462; 0.0131 0.5102 0.1875; 0.1549 0.7609 0.1985; 0.9971 0.6636 0.4461; 0.1452 0.9119 0.4449; 0.9979 0.5005 0.6950; 0.1472 0.7558 0.6987; 0.9835 0.6555 0.9354; 0.1548 0.9270 0.9357; 0.3314 0.0033 0.2261; 0.5019 0.2438 0.2126; 0.3291 0.1843 0.4550; 0.5189 0.4128 0.4508; 0.3326 0.9826 0.6942; 0.5154 0.2402 0.6886; 0.3219 0.1747 0.9443; 0.4998 0.4292 0.9458; 0.3343 0.4834 0.2053; 0.5005 0.7677 0.1853; 0.3327 0.6837 0.4599; 0.5203 0.9106 0.4456; 0.3169 0.4916 0.6901; 0.5188 0.7515 0.6936; 0.3405 0.6592 0.9587; 0.4984 0.9054 0.9337; 0.6702 0.9995 0.2023; 0.8329 0.2349 0.1901; 0.6726 0.1622 0.4481; 0.8337 0.4145 0.4518; 0.6732 0.9981 0.6983; 0.8342 0.2521 0.6941; 0.6797 0.1713 0.9347; 0.8341 0.4146 0.9498; 0.6546 0.4929 0.1863; 0.8485 0.7583 0.1900; 0.6711 0.6648 0.4502; 0.8351 0.9151 0.4451; 0.6856 0.5095 0.6961; 0.8352 0.7531 0.6921; 0.6710 0.6683 0.9494; 0.8508 0.9081 0.9382"}}, "run_times": ["one phase's search with PET-MAD, and its r²SCAN+rVV10 relaxations in our DFT code, 3 runs (96 atoms): 119 to 156 s each on 4 vCPUs (AMD EPYC).", "one phase's search with PET-MAD, and its r²SCAN+rVV10 relaxations in our DFT code, 3 runs (96 atoms): 105 to 131 s each on 8 vCPUs (AMD EPYC).", "one route's r²SCAN+rVV10 relaxations and elastic bands in our DFT code, with starts and steps from PET-MAD (96 atoms): 706 s on 4 vCPUs (AMD EPYC).", "r²SCAN+rVV10 single points in our DFT code, with a search for lower electronic states and Bader charges (96 atoms): 379 s on 16 vCPUs (AMD EPYC).", "the phases, bands and saddle relaxed again in r²SCAN, in our DFT code, with steps from PET-MAD (96 atoms): 565 s on 8 vCPUs (AMD EPYC).", "r²SCAN single points in our DFT code, with a search for lower electronic states (96 atoms): 145 s on 16 vCPUs (AMD EPYC).", "the phases, bands and saddle relaxed again in PBEsol, in our DFT code, with steps from PET-MAD (96 atoms): 280 s on 8 vCPUs (AMD EPYC).", "PBEsol single points in our DFT code, with a search for lower electronic states (96 atoms): 39 s on 16 vCPUs (AMD EPYC).", "the phases, bands and saddle relaxed again in LDA, in our DFT code, with steps from PET-MAD (96 atoms): 333 s on 8 vCPUs (AMD EPYC).", "LDA single points in our DFT code, with a search for lower electronic states (96 atoms): 38 s on 16 vCPUs (AMD EPYC).", "HSE06 single points in our DFT code, with a search for lower electronic states (96 atoms): 42 s on one H200."]}